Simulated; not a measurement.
{"formula": "P2Se", "space_group": "C2/m", "property": "relaxed structure and formation energy", "method": {"name": "r²SCAN+rVV10", "program": "dft", "known_error": "On crystals of molecules or chains in our tests, it missed measured formation enthalpies by 0.07 eV per atom and volumes by 3% on average. Its competing phases and elements may have used any of our builds. Put on one zero, their energies agreed within 0.13 meV per atom in nine of ten, but about one magnetic run in fifty ended in another state."}, "notes": ["The hull is built from a list of measured and predicted phases of these elements, in the same method. Most of those were relaxed by a learned potential and then loosely by DFT, which in a few left the potential's cell as it was.", "A label such as P1 counts that element's sites, in the structure's order.", "Our list of phases has no other structure of this formula, so none was compared."], "caution": "Some of these results are doubtful; see the notes after them.", "structure": {"cell": {"a": 10.703, "b": 3.313, "c": 8.697, "beta": 95.6}, "sites": [["P", "4i", 0.0939, 0, 0.1853], ["P", "4i", 0.2795, 0, 0.0848], ["Se", "4i", 0.3602, 0, 0.6351]], "relaxed_in": "r²SCAN+rVV10", "before_relaxation": {"source": "a calculated one from the Alexandria database", "space_group": "P-1", "cell": {"a": 3.326, "b": 6.288, "c": 9.167, "alpha": 91.6, "beta": 90.19, "gamma": 104.82}, "sites": [["P", "2i", 0.1152, 0.218, 0.1812], ["P", "2i", 0.2753, 0.5509, 0.0789], ["Se", "2i", 0.3496, 0.7122, 0.6483]]}}, "values": {"formation_energy_eV_per_atom": 0.037, "energy_above_hull_meV_per_atom": 91, "cohesive_energy_eV_per_atom": 3.23, "band_gap_eV": 0.59, "gap_is_direct": false, "least_direct_gap_eV": 0.75, "density_g_per_cm3": 3.05, "volume_Å3_per_atom": 25.58, "magnetic_order": "none", "dimensions_of_bonding": 1, "is_polar": false, "nearest_neighbours_Å": {"P–P": 2.25, "P–Se": 2.3}, "neighbours": {"P1": "1 P at 2.25 Å and 2 Se at 2.30 Å", "P2": "3 P (1 at 2.25 and 2 at 2.27 Å)", "Se": "2 P at 2.30 Å (92° apart)"}, "lowest_mixture_of_other_formulas": [{"formula": "PSe", "space_group": "P2_1/c", "share_of_atoms": 0.667, "formation_energy_eV_per_atom": -0.082, "structure_is_from": "the Materials Project"}, {"formula": "P", "share_of_atoms": 0.333}], "energy_above_that_mixture_meV_per_atom": 91}, "notes_on_the_results": {"notes": ["DFT reaches this structure both by itself and after a learned potential has taken the relaxation's first steps. No distortion of lower symmetry was looked for, except any that an order of spins or orbitals brings, so the crystal may be unstable against one.", "With a gap as narrow as this crystal's, r²SCAN+rVV10 can put the wrong valley lowest, as it does in Ge.", "The crystal's relaxation began in space group P-1 with 6 atoms in the primitive cell, and ended within 0.03 Å of the higher symmetry of space group C2/m.", "The strongest bonds, judged by their lengths, form chains, and the shortest contact between those is Se–Se at 3.57 Å.", "The formation energy is relative to black P (measured enthalpies usually start from red P or else from white P, which lies higher) and trigonal Se.", "No moments survive from a start with parallel spins.", "The band gap is indirect, from the zone-boundary point k = (1, 0, −0.5) to a point near k = (0.61, 0.38, −0.37). The least direct gap lies at the zone-boundary point k = (1, 0, −0.5). Here k is in the reciprocal axes of the conventional cell.", "At its size, the gap in r²SCAN+rVV10 is typically 20 to 40% too narrow, by our tests, and can be under half the real one."]}, "run_times": {"relaxation_and_ground_state": ["The learned potential PET-MAD, first guess at the structure, which DFT may not use (6 atoms): 13 s on 4 vCPUs (AMD EPYC).", "r²SCAN+rVV10 single point, 2 runs (6 atoms, 56 k-points, spin-polarised): 15 s each on 4 vCPUs (Intel Xeon).", "r²SCAN+rVV10 relaxation, 4 runs (6 atoms): from 8 s (135 k-points, 2 steps) to 33 s (135 k-points, 11 steps) on 16 vCPUs (Intel Xeon), summing to 65 s.", "r²SCAN+rVV10 relaxation (6 atoms, 36 k-points, 10 steps): 26 s on 4 vCPUs (Intel Xeon).", "r²SCAN+rVV10 single point with band energies, 2 runs (6 atoms, 160 k-points): 6 s (bands at 68 k-points) and 14 s (bands at 419 k-points) on 16 vCPUs (Intel Xeon).", "r²SCAN+rVV10 single point with band energies (6 atoms, 160 k-points, bands at 30 k-points): 15 s on 4 vCPUs (Intel Xeon).", "Together these used 28 vCPU-minutes."]}}